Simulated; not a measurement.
{"formula": "CsBa2YI8", "space_group": "P2/m", "property": "electric field gradients and quadrupole couplings", "method": {"name": "r²SCAN+rVV10", "program": "dft", "known_error": "In our tests on 74 crystals, 83 quadrupole couplings of various elements lay typically 10% from the measured ones, and within 25% four times in five, though small ones can be far off."}, "notes": ["The gradients are for atoms at rest. Vzz is the tensor's principal value of largest size. A coupling is the size of eQVzz/h, for the isotope's tabulated quadrupole moment Q (Stone, IAEA, INDC(NDS)-0833, 2021). A site's number counts its element's sites in the structure's order.", "Spin–orbit coupling is left out, which can move the gradients at and beside I. In our tests it moved some heavy elements' by next to nothing, and Bi's in Bi₂Se₃ by over half.", "The remaining notes are on the crystal's structure and ground state.", "The gap of a halide in r²SCAN+rVV10 is typically 25 to 35% too narrow, by our tests.", "With spin–orbit coupling a gap in r²SCAN+rVV10 is usually too narrow, so it needn't be nearer the real one than the gap without."], "structure": {"cell": {"a": 7.646, "b": 10.504, "c": 7.609, "beta": 90.77}, "sites": [["Cs", "1a", 0, 0, 0], ["Ba", "2l", 0.5, 0.2542, 0.5], ["Y", "1b", 0, 0.5, 0], ["I", "2m", 0.2457, 0, 0.4109], ["I", "2n", 0.2236, 0.5, 0.341], ["I", "4o", 0.2416, 0.2971, 0.8641]], "relaxed_in": "r²SCAN+rVV10", "starting_structure": "a calculated one from the Alexandria database"}, "values": {"sites": {"Cs": {"Vzz_1e21_V_per_m2": 5.24, "asymmetry": 0.61, "isotope": "133Cs", "quadrupole_coupling_size_MHz": 0.435, "highest_NQR_line_MHz": 0.09}, "Ba": {"Vzz_1e21_V_per_m2": 5.52, "asymmetry": 0.31, "isotope": "137Ba", "quadrupole_coupling_size_MHz": 31.5, "highest_NQR_line_MHz": 16.0}, "Y": {"Vzz_1e21_V_per_m2": 3.14, "asymmetry": 0.37}, "I1": {"Vzz_1e21_V_per_m2": 8.18, "asymmetry": 0.67, "Vzz_axis": "along b", "isotope": "127I", "quadrupole_coupling_size_MHz": 136, "highest_NQR_line_MHz": 38.0}, "I2": {"Vzz_1e21_V_per_m2": 19.7, "asymmetry": 0.74, "Vzz_axis": "towards a neighbouring Y", "isotope": "127I", "quadrupole_coupling_size_MHz": 327, "highest_NQR_line_MHz": 90.4}, "I3": {"Vzz_1e21_V_per_m2": 18.1, "asymmetry": 0.4, "Vzz_axis": "towards a neighbouring Y", "isotope": "127I", "quadrupole_coupling_size_MHz": 301, "highest_NQR_line_MHz": 87.6}}}, "ground_state": {"method": "r²SCAN+rVV10", "program": "dft", "energy_above_hull_meV_per_atom": 109, "magnetic_order": "none"}, "notes_on_the_results": {"notes": ["By Löwdin's projections, I1's p orbital along the axis of Vzz holds 1.77 electrons, and the two across it 1.81 each on average; I2's p orbital along the axis of Vzz holds 1.71 electrons, and the two across it 1.84 each on average; I3's p orbital along the axis of Vzz holds 1.71 electrons, and the two across it 1.84 each on average. These counts move charge from anions to cations, so they compare only between sites with like neighbours, and to about 0.03 electron. In our tests an imbalance of under 0.2 electron followed the gradient poorly."]}, "run_times": {"this_property": ["r²SCAN+rVV10 single point with electric field gradients (12 atoms, 72 k-points): 7 s on 16 vCPUs (AMD EPYC).", "r²SCAN+rVV10 single point (12 atoms, 72 k-points): 73 s on 16 vCPUs (Intel Xeon).", "Together these used 21 vCPU-minutes."]}}